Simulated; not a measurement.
{"formula": "PdPt7Bi2Sb2", "space_group": "I4/mmm", "property": "plasma frequency and Fermi velocity", "method": {"name": "r²SCAN", "program": "The DFT code and BoltzTraP2 26.3.1", "known_error": "In our tests on 28 metals, its plasma frequencies missed the measured ones by 13% in the median and were mostly too high, most of all in the magnets Fe and FeSn, at 1.7 and 2.6 times the measured."}, "notes": ["BoltzTraP2 interpolated the bands from 4000 irreducible k-points. The sums over the Fermi surface are at 300 K, without spin–orbit coupling. The plasma frequency is Drude's, unscreened. All electrons are taken to have one mean free path λ, which isn't calculated. Correlations that make electrons heavier are left out."], "values": {"plasma_frequency_eV": 4.33, "rms_fermi_velocity_1e5_m_per_s": 5.09, "resistivity_times_mean_free_path_1e-16_ohm_m2": 15.2, "lowest_plasma_frequency_eV": 2.56, "highest_plasma_frequency_eV": 4.98, "resistivity_times_mean_free_path_along_best_axis_1e-16_ohm_m2": 11.9, "resistivity_times_mean_free_path_along_worst_axis_1e-16_ohm_m2": 33.7}, "structure": {"cell": {"a": 3.969, "c": 31.775}, "sites": [["Pd", "2a", 0, 0, 0], ["Pt", "2b", 0, 0, 0.5], ["Pt", "4e", 0, 0, 0.301], ["Pt", "8g", 0, 0.5, 0.0634], ["Bi", "4e", 0, 0, 0.2133], ["Sb", "4e", 0, 0, 0.3829]], "relaxed_in": "r²SCAN", "starting_structure": "a calculated one from the Alexandria database"}, "ground_state": {"method": "r²SCAN", "program": "dft", "energy_above_hull_meV_per_atom": 38, "magnetic_order": "none"}, "notes_on_the_results": {"notes": ["The plasma frequency is 4.98 eV in the ab plane and 2.56 along c, with a root mean square of 4.33. On their own k-mesh, these sums have 0.58 states per eV and atom at the Fermi level.", "The resistivity times λ is 11.9 × 10⁻¹⁶ Ω m² in the ab plane and 33.7 along c, with a harmonic mean of 15.2."]}, "run_times": {"this_property": ["r²SCAN single point with band energies (12 atoms, 200 k-points, bands at 40 k-points): 24 s on 4 vCPUs (AMD EPYC).", "r²SCAN single point with band energies, 15 runs (12 atoms, 200 k-points): from 14 s (bands at 119 k-points) to 39 s (bands at 800 k-points) on 16 vCPUs (AMD EPYC), summing to 7.7 min.", "BoltzTraP2, band interpolation and Boltzmann transport, 5 runs (12 atoms, 12 bands): from 4 s (40 irreducible k-points) to 22 s (1,419 irreducible k-points) on 4 vCPUs (Intel Xeon), summing to 53 s.", "BoltzTraP2, band interpolation and Boltzmann transport (12 atoms, 12 bands, 4,000 irreducible k-points): 75 s on 32 vCPUs (AMD EPYC).", "Together these used 2.8 vCPU-hours."]}}